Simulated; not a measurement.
{"material": "Fm-3m TaC(100) on Pnnm PtGe₂(101)", "family": "joints between two conductors", "design": {"substrate": "PtGe2", "film": "TaC", "fit": 1}, "method": "One abrupt interface between two stoichiometric slabs in vacuum, at 0 K, with the film strained to the substrate. Indices are on the axes of each space group's standard setting. Each crystal was relaxed beforehand in r²SCAN+rVV10 in VASP. The learned potential PET-MAD ranked its faces and endings, and with D3 chose the arrangement, and but for magnetic metals and some other magnets set the film's thinning and inner displacements and each slab's far face, which DFT holds as they are. r²SCAN+rVV10 in our DFT code (PAW, 480 eV, dipole correction) relaxed up to 6 Å on each side of the interface, and the same atoms of each slab alone, for up to three pairs of endings. The values are those of the pair with the highest work of separation less the cost of its two cuts, which is the potential's less what the bare slabs gain in DFT.", "check_against_measurements": {"summary": "The works were compared with published values for 30 pairs. The 6 pairs of solid elements, whose values rest on estimated surface energies, were 0.27 J/m² off (root mean square), but the 24 of a metal on a carbide, nitride or boride, mostly measured as liquid drops and then raised by 28% (the median by which the solid metals' calculated surface energies exceed their liquids' measured surface tensions), were 1.3 J/m² too high on average, and their differences hardly beat predicting none (1.15 against 1.26 J/m²). The work functions of 41 faces, nearly all of elements, were 0.31 eV off, and 0.11 eV too low on average. Works between other compounds, and the distance, are unchecked. About a fifth of the library was added after this comparison: most of its magnets, ordered alloys and semimetals, every crystal of over 24 atoms, and those with Pr, Nd or a noble gas.", "properties": {"work of separation": {"bar": "missed, with an error in a change of 1.18 J/m², against a bar of 0.45 and 1.44 for predicting no change", "least_change_taken_as_resolved": "1.45 J/m²"}, "contact potential": {"bar": "missed, with an error in a change of 0.41 eV, against a bar of 0.30 and 0.82 for predicting no change", "least_change_taken_as_resolved": "0.45 eV"}}}, "warnings": ["Nothing tests how far the two crystals would react in time, or whether this interface could be grown. Other faces, endings or oxygen contents can give very different values."], "substrate": {"formula": "PtGe2", "space_group": "Pnnm", "lattice_lengths_A": [5.759, 6.216, 2.939], "face": "(101)", "cells_in_the_ending": 1, "outer_planes_before_relaxing": "Ge₂, Pt₂ at 0.4 Å, Ge₂ at 0.9 Å, Ge₂ at 2.6 Å", "on_the_relaxed_bare_face": "each element's outermost atom lies at a depth of 0.0 Å for Pt and 0.0 Å for Ge", "bare_work_function_eV": 4.55}, "film": {"formula": "TaC", "space_group": "Fm-3m", "lattice_lengths_A": [4.455, 4.455, 4.455], "face": "(100)", "cells_in_the_ending": 1, "outer_planes_before_relaxing": "TaC, TaC at 2.2 Å", "on_the_relaxed_bare_face": "each element's outermost atom lies at a depth of 0.0 Å for C and 0.2 Å for Ta", "note": "The lattice lengths are the unstrained crystal's, and the bare levels the strained film's.", "bare_work_function_eV": 3.7}, "fit": "4 cells of TaC(100) on 1 of PtGe₂(101), with [01-1] along [010], in 40.2 Å² and 78 atoms; the film is strained by +2.6% and −1.4% in the plane and +0.0% along its normal", "values": {"work_of_separation_J_per_m2": 1.81, "shortest_distance_across_A": 2.22, "contact_potential_eV": -0.85}, "standard_errors": {}, "definitions": {"work_of_separation_J_per_m2": "The energy to part the interface into two relaxed slabs, with the film still strained.", "shortest_distance_across_A": "The shortest distance between an atom of the substrate and one of the film.", "contact_potential_eV": "The film's work function less the substrate's, on the bare faces that join."}, "search": ["the learned potential PET-MAD, with D3's dispersion, relaxed 32 placings, and has a work of separation of 1.99 J/m² for this one", "PtGe₂ ends, before relaxing and in one cell of its face, in Ge₂, Pt₂ at 0.4 Å, Ge₂ at 0.9 Å, Ge₂ at 2.6 Å", "TaC ends, before relaxing and in one cell of its face, in TaC, TaC at 2.2 Å"], "other_endings": [], "bonding": "shortest distance across 2.22 Å (C–Ge, the film's atom first); contacts within 1.17 times their covalent radii and 0.7 Å of both atoms' shortest: C–Ge 5.0 per nm² at 2.22–2.23 Å, C–Pt 5.0 per nm² at 2.27 Å, Ta–Ge 10.0 per nm² at 2.81–3.20 Å", "structure": {"cell_A": [[6.216, 0.0, 0.0], [0.0, 6.465, 0.0], [0.0, 0.0, 38.4]], "symbols": "Ge Ge Pt Pt Ge Ge Ge Ge Pt Pt Ge Ge Ge Ge Pt Pt Ge Ge Ge Ge Pt Pt Ge Ge Ge Ge Pt Pt Ge Ge Ta C Ta C Ta C Ta C Ta C Ta C Ta C Ta C Ta C Ta C Ta C Ta C Ta C Ta C Ta C Ta C Ta C Ta C Ta C Ta C Ta C Ta C Ta C Ta C", "substrate_atoms": 30, "positions_from_the_learned_potential_A": [[2.3, 4.62, 6.93], [0.83, 1.39, 6.94], [0.06, 5.57, 7.29], [3.07, 2.34, 7.29], [3.97, 0.02, 7.41], [5.38, 3.25, 7.41], [2.3, 3.18, 9.47], [0.81, 6.41, 9.47], [6.2, 4.03, 9.81], [3.12, 0.8, 9.81], [3.92, 4.93, 10.2], [5.4, 1.7, 10.2], [2.32, 1.82, 11.99], [0.79, 5.05, 11.99], [0.0, 2.67, 12.43], [3.11, 5.9, 12.43], [3.9, 3.53, 12.87], [5.43, 0.29, 12.87], [2.35, 0.42, 14.63], [0.76, 3.65, 14.63], [0.02, 1.28, 15.0], [3.08, 4.51, 15.0], [3.88, 2.15, 15.65], [5.45, 5.38, 15.65], [2.23, 4.48, 17.32], [0.88, 1.25, 17.32], [6.18, 5.43, 18.14], [3.14, 2.2, 18.14], [3.76, 6.21, 18.15], [5.57, 2.98, 18.15], [6.21, 2.66, 31.25], [1.55, 4.27, 31.47], [4.66, 4.27, 29.12], [6.21, 2.66, 29.19], [6.21, 2.66, 26.95], [4.66, 1.04, 26.95], [4.66, 4.27, 24.73], [6.21, 2.66, 24.74], [6.22, 2.66, 22.52], [4.65, 4.28, 22.52], [4.65, 4.3, 20.43], [6.21, 2.66, 20.21], [3.11, 2.66, 31.25], [4.66, 4.27, 31.47], [1.55, 4.27, 29.12], [3.1, 2.66, 29.19], [3.1, 2.66, 26.95], [1.55, 1.04, 26.95], [1.55, 4.28, 24.72], [3.1, 2.66, 24.75], [3.09, 2.65, 22.57], [1.55, 4.28, 22.48], [1.56, 4.26, 20.37], [3.09, 2.68, 20.29], [6.21, 5.89, 31.25], [1.55, 1.04, 31.47], [4.66, 1.04, 29.12], [6.21, 5.89, 29.19], [6.21, 5.89, 26.95], [4.66, 4.27, 26.95], [4.65, 1.05, 24.73], [6.21, 5.9, 24.75], [0.0, 5.88, 22.57], [4.65, 1.04, 22.52], [4.67, 1.07, 20.43], [0.01, 5.91, 20.3], [3.11, 5.89, 31.25], [4.66, 1.04, 31.47], [1.55, 1.04, 29.12], [3.1, 5.89, 29.19], [3.1, 5.89, 26.95], [1.55, 4.27, 26.95], [1.55, 1.04, 24.72], [3.1, 5.89, 24.74], [3.09, 5.89, 22.52], [1.55, 1.04, 22.48], [1.54, 1.03, 20.37], [3.11, 5.89, 20.21]], "relaxed_positions_A": [[2.3, 4.62, 6.93], [0.83, 1.39, 6.94], [0.06, 5.57, 7.29], [3.07, 2.34, 7.29], [3.97, 0.02, 7.41], [5.38, 3.25, 7.41], [2.3, 3.18, 9.47], [0.81, 6.41, 9.47], [6.2, 4.03, 9.81], [3.12, 0.8, 9.81], [3.92, 4.93, 10.2], [5.4, 1.7, 10.2], [2.32, 1.82, 11.99], [0.79, 5.05, 11.99], [0.0, 2.67, 12.43], [3.11, 5.9, 12.43], [3.9, 3.53, 12.87], [5.43, 0.29, 12.87], [2.35, 0.45, 14.63], [0.76, 3.68, 14.63], [0.02, 1.32, 14.98], [3.08, 4.55, 14.98], [3.89, 2.18, 15.63], [5.43, 5.41, 15.63], [2.22, 4.56, 17.3], [0.89, 1.32, 17.3], [6.18, 5.5, 18.1], [3.14, 2.27, 18.1], [3.75, 6.27, 18.15], [5.57, 3.04, 18.15], [6.22, 2.72, 31.3], [1.55, 4.34, 31.52], [4.66, 4.33, 29.17], [6.21, 2.72, 29.25], [6.21, 2.72, 27.0], [4.66, 1.1, 27.0], [4.66, 4.34, 24.76], [6.21, 2.72, 24.79], [6.22, 2.72, 22.57], [4.66, 4.34, 22.56], [4.65, 4.36, 20.46], [6.21, 2.73, 20.26], [3.11, 2.72, 31.3], [4.66, 4.34, 31.52], [1.55, 4.33, 29.17], [3.1, 2.72, 29.25], [3.1, 2.72, 27.0], [1.55, 1.1, 27.0], [1.56, 4.33, 24.74], [3.1, 2.72, 24.79], [3.11, 2.72, 22.59], [1.54, 4.34, 22.52], [1.56, 4.33, 20.42], [3.09, 2.73, 20.32], [6.22, 5.95, 31.3], [1.55, 1.1, 31.52], [4.66, 1.1, 29.17], [6.21, 5.95, 29.25], [6.21, 5.95, 27.0], [4.66, 4.33, 27.0], [4.65, 1.11, 24.76], [6.21, 5.95, 24.79], [-0.01, 5.96, 22.59], [4.65, 1.11, 22.56], [4.66, 1.13, 20.46], [0.01, 5.96, 20.32], [3.11, 5.95, 31.3], [4.66, 1.1, 31.52], [1.55, 1.1, 29.17], [3.1, 5.95, 29.25], [3.1, 5.95, 27.0], [1.55, 4.33, 27.0], [1.54, 1.1, 24.74], [3.11, 5.95, 24.79], [3.1, 5.95, 22.57], [1.55, 1.11, 22.52], [1.54, 1.1, 20.41], [3.11, 5.96, 20.26]], "largest_force_eV_per_A": 0.069}, "notes_on_the_results": {"warnings": ["Alone, the slab of PtGe₂ has rearranged, moving an atom of Ge by 1.6 Å, much as in the joined cell. Its bare levels are that slab's, and the work is measured against it."]}, "run_times": ["structure search with the learned potential PET-MAD and D3 (78 atoms): 135 s on 16 vCPUs (AMD EPYC).", "r²SCAN+rVV10 relaxation of a slab in our DFT code, 3 runs (30 to 78 atoms): 67 to 348 s each on 16 vCPUs (Intel Xeon).", "r²SCAN+rVV10 single point of a slab in our DFT code, 3 runs (30 to 78 atoms): 42 to 280 s each on 16 vCPUs (Intel Xeon)."]}